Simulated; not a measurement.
{"formula": "LiLa4Mn3O12", "space_group": "P-1", "property": "magnetic ground state among collinear orders", "method": {"name": "r²SCAN+U (U = 1.7 eV on Mn)", "program": "dft", "known_error": "On oxides and halides with a U in our tests, it told rightly whether a magnet has a net moment or is an antiferromagnet in 158 of 184, missed measured ordered moments by 0.3 μB on average, and gave an order to 10 of 11 that really have none. Its competing phases and elements may have used any of our builds. Put on one zero, their energies agreed within 0.13 meV per atom in nine of ten, but about one magnetic run in fifty ended in another state."}, "notes": ["The moments are spins alone, and a site's is that within a sphere whose radius is about 0.4 of its atom's shortest bond.", "A label such as Mn1 counts that element's sites, in the structure's order.", "The polarisation is averaged over about 0.1 eV."], "caution": "Some of these results are doubtful; see the notes after them.", "structure": {"cell": {"a": 5.488, "b": 5.44, "c": 7.748, "alpha": 89.78, "beta": 90.24, "gamma": 90.02}, "sites": [["Li", "1a", 0, 0, 0], ["La", "2i", 0.0085, 0.481, 0.2364], ["La", "2i", 0.5007, 0.9873, 0.2376], ["Mn", "1b", 0, 0, 0.5], ["Mn", "1e", 0.5, 0.5, 0], ["Mn", "1h", 0.5, 0.5, 0.5], ["O", "2i", 0.0629, 0.9883, 0.7362], ["O", "2i", 0.2332, 0.7279, 0.4599], ["O", "2i", 0.2467, 0.7256, 0.0307], ["O", "2i", 0.2725, 0.2317, 0.4644], ["O", "2i", 0.276, 0.2434, 0.0279], ["O", "2i", 0.4359, 0.4997, 0.7511]], "relaxed_in": "r²SCAN+U (U = 1.7 eV on Mn)", "starting_structure": "a guess, made by putting other elements into another crystal's structure, and relaxing or resizing it with learned potentials"}, "values": {"magnetic_order": "ferromagnetic", "kind_of_order_is_decided_in_this_method": true, "net_moment_μB_per_formula_unit": 10.0, "magnetisation_T": 0.5, "site_moments_μB": {"Mn1": 2.9, "Mn2": 2.65, "Mn3": 3.14}, "spin_polarisation_at_fermi_level_percent": 100, "whole_band_gap_of_the_insulating_spin_eV": 3.16, "list_of_orders": [{"order": "parallel spins", "energy_meV_per_magnetic_atom": 0}, {"order": "spins opposed in none of the Mn1–Mn3 pairs at 3.86 Å, half of the Mn2–Mn3 pairs at 3.87 Å and half of the Mn1–Mn2 pairs at 5.47 Å", "energy_meV_per_magnetic_atom": 28}, {"order": "spins opposed in none of the Mn1–Mn3 pairs at 3.86 Å, all of the Mn2–Mn3 pairs at 3.87 Å and all of the Mn1–Mn2 pairs at 5.47 Å", "energy_meV_per_magnetic_atom": 33}, {"order": "spins opposed in all of the Mn1–Mn3 pairs at 3.86 Å, all of the Mn2–Mn3 pairs at 3.87 Å and none of the Mn1–Mn2 pairs at 5.47 Å", "energy_meV_per_magnetic_atom": 176}]}, "ground_state": {"method": "r²SCAN+U", "program": "dft", "energy_above_hull_meV_per_atom": 0}, "notes_on_the_results": {"notes": ["By their coarse meshes of k-points, the list's energies can be several meV off.", "The pairs that O bridges at over 140° are Mn–O–Mn at 3.87 Å (159 to 161°).", "This is the lowest state found from 26 collinear starts. The list's distances and energies, per Mn, are from rougher runs with fewer k-points, on the structure relaxed from parallel spins. With the two compared states relaxed and with the full k-points, the best other state lies 23 meV per Mn higher. The list leaves out further states, from +43 up.", "The electrons with a U may settle in several states, and this is the lowest that a search found in this cell.", "It is a half-metal, with its gap in the minority spin.", "The crystal comes out as a metal with its U, which suits insulators: a U favours moments, and an order of charges or orbitals that would open a gap can be missed."]}}